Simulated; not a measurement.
{"formula": "BaPdGe3", "space_group": "Cmcm", "property": "electric field gradients and quadrupole couplings", "method": {"name": "r²SCAN", "program": "our DFT code", "known_error": "In our tests on 74 crystals, 83 quadrupole couplings of various elements lay typically 10% from the measured ones, and within 25% four times in five, though small ones can be far off."}, "notes": ["The gradients are for atoms at rest. Vzz is the tensor's principal value of largest size. A coupling is the size of eQVzz/h, for the isotope's tabulated quadrupole moment Q (Stone, IAEA, INDC(NDS)-0833, 2021). A site's number counts its element's sites in the structure's order.", "The gradient at Pd is what is left of large parts that cancel. In our repeats of gradients over 0.3 × 10²¹ V/m² that passed our other checks, our DFT code's and VASP's sizes differed by over a quarter at 3 of 36 sites of Pd and 12 of 55 of Pt."], "caution": "Some of these results are doubtful; see the notes after them.", "values": {"sites": {"Ba": {"Vzz_1e21_V_per_m2": 3.45, "asymmetry": 0.24, "Vzz_axis": "along b", "isotope": "137Ba", "quadrupole_coupling_size_MHz": 19.7, "highest_NQR_line_MHz": 9.93}, "Pd": {"Vzz_1e21_V_per_m2": -1.95, "asymmetry": 0.12, "isotope": "105Pd", "quadrupole_coupling_size_MHz": 31.1, "highest_NQR_line_MHz": 9.29}, "Ge1": {"Vzz_1e21_V_per_m2": -5.31, "asymmetry": 0.6, "isotope": "73Ge", "quadrupole_coupling_size_MHz": 25.2, "highest_NQR_line_MHz": 4.07}, "Ge2": {"Vzz_1e21_V_per_m2": -11.4, "asymmetry": 0.21, "isotope": "73Ge", "quadrupole_coupling_size_MHz": 54.0, "highest_NQR_line_MHz": 8.97}}}, "structure": {"cell": {"a": 6.482, "b": 10.373, "c": 6.496}, "sites": [["Ba", "4c", 0, 0.2442, 0.25], ["Pd", "4c", 0, 0.6185, 0.25], ["Ge", "4c", 0, 0.8707, 0.25], ["Ge", "8e", 0.2633, 0, 0]], "relaxed_in": "r²SCAN", "starting_structure": "a calculated one from the Alexandria database"}, "ground_state": {"method": "r²SCAN", "program": "our DFT code", "energy_above_hull_meV_per_atom": 24, "magnetic_order": "none"}, "notes_on_the_results": {"notes": ["At Pd, Ge1 and Ge2, a coarser mesh of k-points may change the gradient by up to a quarter, or by 0.04 × 10²¹ V/m² where it is small.", "The remaining notes are on the crystal's structure and ground state.", "The crystal lies 24 meV per atom above another structure of this formula, one from the Materials Project in space group I4mm."]}, "run_times": {"this_property": ["Our DFT code, r²SCAN single point with electric field gradients, 2 runs (10 atoms): 15 s (840 k-points) and 18 s (1,792 k-points) on 16 vCPUs (AMD EPYC)."]}}